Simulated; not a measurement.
{"formula": "Cs4PaU3S12", "space_group": "Im-3m", "property": "Bader charges", "method": {"name": "r²SCAN+rVV10, with Bader's analysis of the density", "program": "our DFT code", "known_error": "In our tests on over 100 crystals, our DFT code's and VASP's mean charges of an element differed by 0.01 e in the median, and by about 0.3 e at most, in perchlorates, where our DFT code's match a calculation with all the electrons."}, "notes": ["A Bader charge is not an oxidation state: in a salt it's usually smaller, and in an alloy it also counts how the atoms share the space.", "Our own script averages the atoms' charges, and gives any maximum of the density on a bond between two like atoms of a non-metal or metalloid to those atoms.", "The values leave out spin–orbit coupling.", "The remaining notes are on the crystal's structure and ground state.", "Few compounds of Pa have been made, so a missing competing phase is likelier than usual.", "A partly filled 5f shell has several states in r²SCAN, and a calculation can end in one that is up to 0.1 eV per atom above the lowest, with another gap and another ranking of the magnetic orders.", "The ground state's moments on uranium are the spins alone, without the orbital moments that spin–orbit coupling brings. The real moments on uranium, and their order, may be quite different, or they may vanish.", "r²SCAN puts the filled 5f levels of uranium too high and the empty ones too low, so the real gap may be much wider than r²SCAN's.", "With spin–orbit coupling a gap in r²SCAN+rVV10 is usually too narrow, so it needn't be nearer the real one than the gap without.", "r²SCAN+rVV10 can choose the wrong magnetic order, or give one to a crystal that really has none."], "caution": "The crystal's structure or ground state is in some doubt; see the notes after the results.", "values": {"mean_charges_e": {"Cs": 0.81, "Pa": 2.34, "U": 2.18, "S": -1.01}, "mean_basin_volumes_Å3": {"Cs": 34.6, "Pa": 18.6, "U": 18.4, "S": 30.1}}, "structure": {"cell": {"a": 10.465}, "sites": [["Cs", "8c", 0.25, 0.25, 0.25], ["Pa", "2a", 0, 0, 0], ["U", "6b", 0, 0.5, 0.5], ["S", "12d", 0.25, 0, 0.5], ["S", "12e", 0.251, 0, 0]], "relaxed_in": "r²SCAN+rVV10", "starting_structure": "a calculated one from the Alexandria database"}, "ground_state": {"method": "r²SCAN+rVV10", "program": "our DFT code", "energy_above_hull_meV_per_atom": 0, "magnetic_order": "antiferromagnetic", "kind_of_order_is_decided_in_this_method": false}, "notes_on_the_results": {"notes": ["The remaining notes are on the crystal's structure and ground state.", "The ground state's band edges weren't searched for again with spin–orbit coupling, so its gap with that may be too wide.", "Its orders lie further apart than couplings of spins could put them, mostly by their fillings of the 5f orbitals, so the order is in doubt."]}, "run_times": {"this_property": ["Our DFT code, r²SCAN+rVV10 single point with Bader charges (40 atoms, 32 k-points, spin-polarised): 1.8 min on 16 vCPUs (Intel Xeon)."]}}